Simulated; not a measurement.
{"title": "A matched pair for the selective deposition of P-doped Si: PH₃, with no inhibitor, on bare Si and on Si₂N₂O", "precursor": "PH₃ [phosphine]", "series": ["Selective deposition: each precursor, with no inhibitor, on two surfaces. The first is bare Si(100), with buckled dimers (p(2×2)), and the second is amorphous Si₂N₂O with 1.7 NH₂, 3.4 OH and 3.4 NH per nm²", "Selective deposition: PH₃ [phosphine], with no inhibitor, on two surfaces. The first is bare Si(100), with buckled dimers (p(2×2)), and the second is each member in turn"], "method": "Plane-wave PAW DFT, on periodic slabs. Learned potentials quenched any glass and proposed the poses and paths, and r²SCAN+rVV10 refined the lowest, so it gives the structures, bond lengths and charges. The other functionals' energies are single points on those structures, with hybrids only where the slab has a gap. A lower pose or path may exist, and only a few sorts of first reaction were searched.", "known_errors": "Such calculations failed our test of whether they predict a measured selectivity. A kinetic rule, which we fixed beforehand, turned their energies into a call of growth on one surface, on the other, or with no selectivity. It was right for 22 of 50 published cases (44%), where always saying “no selectivity” is right for 25. Of the 25 selective cases it got 6 and had 3 backwards, and it called 9 of the other 25 selective. Where all the functionals agreed it was right for 19 of 38. On 24 further cases it got 11, as does that same guess. This tests the slabs, the energies and that rule together, and says nothing of any one energy's accuracy. The simpler comparisons of rates that are given here weren't tested themselves, and neither they nor the methods' agreement should be read as a forecast of whether or where a film grows. Each surface is one small, ideal patch, which is taken to stay as it is. A rate is that of the most reactive site that was found, however scarce, so a face with few such sites can seem as reactive as one with many. Steps, grain boundaries, dirt, later reactions, the precursor's decomposition in the gas and the growth of nuclei are left out, so a ratio of first steps' rates isn't a film's selectivity. This method's transition states missed our check against measurements: r²SCAN+rVV10 put 18 of 19, mostly of small molecules on silicon and metals, lower against the gas than experiments do, and was off by 0.38 eV on average (76% of their mean size, or 3.7 decades in a rate at 250 °C), and rev-vdW-DF2 by 0.30 eV (59%). A second check judged r²SCAN+rVV10's mean errors by pass marks that we fixed beforehand. Its measurements are mostly of small molecules, and its desorptions mostly of weakly bound ones, near 200 K. The 55 free-energy barriers to desorption from metals were 22% off, mostly too high, which passes, but is no better than guessing one value for all (rev-vdW-DF2 was 30% off, mostly too low, and misses). Without Au and Ag r²SCAN+rVV10's error is 32%, which would miss. The 31 on bare oxides and graphite were 18% off, which passes (rev-vdW-DF2 was 29% off, and misses). The 20 prefactors of desorption were 1.5 decades off, mostly too high, which only just passes, but is no better than guessing one value for all. The 16 free-energy barriers to a first reaction on metals were 26% off, mostly too low, which misses (rev-vdW-DF2 was 26% off, mostly too low, and misses). The 14 free-energy barriers to a layer's decomposition on metals were 51% off, mostly too high, which misses, and is no better than guessing one value for all (rev-vdW-DF2 was 50% off, and misses). The worst was four times too high, in a perfect layer that left its fragments no free site, and 3 more layers gave no value. The 10 chances that a precursor reacts at a collision were 4.2 decades off, too high in 8, which misses, and is no better than guessing one value for all (rev-vdW-DF2 was 4.0 decades off, too high in 8, and misses). About half of those references are our estimates from the dose that saturates a face, whereas the calculation is for its best site. The 12 chances that H₂ or CH₄ reacts at a collision with a metal were 1.6 decades off, too high in 12, which passes (rev-vdW-DF2 was 1.0 decades off, too high in 10, and passes). The 43 full layers' densities were 27% off, which misses. On metals the outcome was right for 42 of 43 molecules that react on heating, and 18 of 27 that leave whole, which misses. Another 5 of its slowest cases hadn't ended. No rate was checked for a precursor of Mo, Ru or Hf, on a native oxide, or for any precursor on a layer. The Si₂N₂O slab isn't in its lowest form. The values here count from the slab as it was prepared, unless they say otherwise.", "definitions": "Energies are electronic ones, in eV, with no zero-point term. A binding energy, a top and a reaction energy count from the surface and the molecule apart, and are negative where they lie lower. A reaction's top is its highest saddle, or what stands in for one, and its products may lie higher still. Its barrier is that top above the whole molecule's bound state, as it's given. No barrier was searched between that state and the gas or a path's start, so the desorption barrier is taken as the binding's size. A reaction's values are those of the site where its path was followed, and its product may lie lower at another. A table of the fastest reaction's rates takes each method's own fastest at each temperature. A star marks what is bound to the surface, and ·H a molecule or ligand that has taken up a hydrogen.", "rates": {"about": "Rates are by transition-state theory, from each named method's energies on r²SCAN+rVV10's structures, with a value for each temperature. The spread is the range of the methods' logarithms. rev-vdW-DF2 and optB88-vdW are close kin, so their agreement shows little. Gases are ideal, with their translation, rigid rotation, symmetry number and spin. Calculated vibrations are r²SCAN+rVV10's harmonic ones, of the whole molecule and of the surface's light atoms that it engages. A small imaginary one counts as real, and any under 50 cm⁻¹ is raised to that. Estimated vibrations come from a rule of ours, which turns a gas's rigid motions into soft vibrations and is fitted to calculated ones, so their prefactors are only typical ones. On 919 calculated states, most of them outside that fit, it misses the free energy's thermal part by 12% on average (about 13-fold in a rate at 280 °C), and by far more with bulky ligands, so it's shifted to match a like calculated state where there is one. Every site is taken to cover 0.2 nm², to match the calculated one, to ignore its neighbours and to trap each molecule that strikes it while it's empty. Desorption follows from that by detailed balance. “At once” marks a constant over kT/h, about 10¹³ s⁻¹, where this theory fails and no spread is given. A reaction's rate is how fast an unreacted site is converted for good, if that were its only reaction. A product can fall back until its by-product leaves, or until a further step uses it up, which is assumed to take a second. Only the time that a site spends unreacted is counted, so a rate can exceed that step's. The rate includes the wait for a molecule, so it can't exceed the collisions, and methods that all reach that limit may still differ on the barrier. Tunnelling, other conformers and a weakly bound molecule's free gliding are left out, so the spread isn't the whole error. These are single steps on an ideal face, and not rates of growth.", "celsius": [400, 500, 600], "pressures_Pa": {"precursor": 10}}, "surfaces": {"bare Si": {"is": "bare Si(100), with buckled dimers (p(2×2))", "note": "The p(2×2) buckling stands in for the real face's closely related c(4×2).", "slab's_band_edges_from_the_vacuum_eV": {"r²SCAN+rVV10": {"highest_filled": -5.35, "lowest_empty": -4.9}, "HSE06-D3(BJ)": {"highest_filled": -5.51, "lowest_empty": -4.7}}}, "Si₂N₂O": {"is": "amorphous Si₂N₂O with 1.7 NH₂, 3.4 OH and 3.4 NH per nm²", "note": "This is one patch of 1.2 nm² of one glass, whose sites differ from each other and from other patches'. Its top has tetrahedra that share an edge, which may be unusually reactive.", "slab's_band_edges_from_the_vacuum_eV": {"r²SCAN+rVV10": {"highest_filled": -5.58, "lowest_empty": -1.13}, "HSE06-D3(BJ)": {"highest_filled": -6.24, "lowest_empty": -1.03}}}}, "precursor_on_the_clean_surfaces": {"bare Si": {"cell": "1.18 nm², 72 atoms before the gas, 2×2 k-points and 510 eV", "doubts": ["Scissions were searched for within a row of dimers. One across the trough between two rows is given only if a pose fell that way, and its top might be lower, as one molecule's was by 0.25 eV."], "whole_molecule": {"held_by": "1 bond between its P and the face's Si", "shortest_distances_Å": {"its P to the face's Si": 2.29}, "binding_energy_eV": {"r²SCAN+rVV10": -1.29, "rev-vdW-DF2": -1.13, "optB88-vdW": -1.15, "HSE06-D3(BJ)": -1.42, "spread": "0.29 eV (22%)"}, "vibrations": "calculated", "desorption": {"log10_prefactor_per_second_at_500_C": 15.2, "log10_rate_constant_per_second": {"r²SCAN+rVV10": [6.9, 8.0, 8.8], "rev-vdW-DF2": [8.1, 9.0, 9.7], "optB88-vdW": [7.9, 8.9, 9.6], "HSE06-D3(BJ)": [6.0, 7.2, 8.1], "spread": [2.1, 1.8, 1.6]}}}, "fastest_reaction_by_r²SCAN+rVV10_at_500_C": {"equation": "PH₃ → PH₂* + H*", "doubts": ["Some of these results are doubtful; see the notes after them."], "sort": "scission of its P–H bond", "lengths_at_its_top_Å": {"P–H, parting": 1.72, "P–Si, forming": 2.26, "H–Si, forming": 1.87}, "barrier_eV": {"r²SCAN+rVV10": 0.42, "rev-vdW-DF2": 0.41, "optB88-vdW": 0.44, "HSE06-D3(BJ)": 0.52, "spread": "0.11 eV (26%)"}, "top_eV": {"r²SCAN+rVV10": -0.87, "rev-vdW-DF2": -0.72, "optB88-vdW": -0.71, "HSE06-D3(BJ)": -0.9, "spread": "0.19 eV (22%)"}, "reaction_energy_eV": {"r²SCAN+rVV10": -2.26, "rev-vdW-DF2": -1.84, "optB88-vdW": -1.94, "HSE06-D3(BJ)": -2.25, "spread": "0.42 eV (19%)"}, "vibrations": "calculated", "log10_prefactor_per_second_at_500_C": 12.5, "notes_on_the_results": {"doubts": ["By r²SCAN+rVV10 at 500 °C its product mostly falls back, so its rate rests on the assumed further step, and would be higher if that is quicker.", "Its reaction energy is that of a lower form of the product, to which no way was calculated."]}}}, "Si₂N₂O": {"cell": "1.18 nm², 115 atoms before the gas, 1×1 k-points and 540 eV", "whole_molecule": {"held_by": "no bond or hydrogen bond, going by distances", "shortest_distances_Å": {"its P to the face's N": 3.31}, "bader_charge_of_the_bound_molecule_e": 0.02, "binding_energy_eV": {"r²SCAN+rVV10": -0.34, "rev-vdW-DF2": -0.31, "optB88-vdW": -0.39, "HSE06-D3(BJ)": -0.41, "ωB97M-V": -0.37, "spread": "0.10 eV (29%)"}, "vibrations": "calculated", "desorption": {"log10_prefactor_per_second_at_500_C": 14.0, "log10_rate_constant_per_second": {"r²SCAN+rVV10": [12.7, 12.9, 13.0], "rev-vdW-DF2": [13.0, 13.1, 13.2], "optB88-vdW": [12.3, 12.6, 12.7], "HSE06-D3(BJ)": [12.2, 12.6], "ωB97M-V": [12.5, 12.7, 12.8]}}}, "fastest_reaction_by_r²SCAN+rVV10_at_500_C": {"equation": "PH₃ → PH₂* + H*, with the H going to the face's N or O, opening one of the face's Si–N bonds", "doubts": ["Some of these results are doubtful; see the notes after them."], "sort": "loss of a proton from its P–H to the face's N or O", "lengths_at_its_top_Å": {"P–H, parting": 2.56, "N–Si, parting": 1.91, "H–N, forming": 1.03, "P–Si, forming": 3.18}, "bader_charge_of_the_gas's_atoms_at_its_end_e": -0.19, "barrier_eV": {"r²SCAN+rVV10": 1.84, "rev-vdW-DF2": 1.77, "optB88-vdW": 1.85, "HSE06-D3(BJ)": 1.84, "ωB97M-V": 2.0, "spread": "0.23 eV (12%)"}, "top_eV": {"r²SCAN+rVV10": 1.51, "rev-vdW-DF2": 1.46, "optB88-vdW": 1.46, "HSE06-D3(BJ)": 1.43, "ωB97M-V": 1.63, "spread": "0.20 eV (13%)"}, "reaction_energy_eV": {"r²SCAN+rVV10": -0.16, "rev-vdW-DF2": -0.15, "optB88-vdW": -0.22, "HSE06-D3(BJ)": -0.26, "ωB97M-V": -0.12, "spread": "0.14 eV (88%)"}, "vibrations": "calculated", "log10_prefactor_per_second_at_500_C": 11.1, "notes_on_the_results": {"doubts": ["By r²SCAN+rVV10 at 500 °C its product mostly falls back, so its rate rests on the assumed further step, and would be higher if that is quicker.", "Its reaction energy is that of a lower form of the product, to which no way was calculated."]}}, "other_reactions": [{"equation": "N–H* + PH₃ → N–PH₂* + H₂", "r²SCAN+rVV10": {"top_eV": 2.04, "reaction_energy_with_the_by_product_in_the_gas_eV": 0.3}}, {"equation": "O–H* + PH₃ → O–PH₂* + H₂", "r²SCAN+rVV10": {"top_eV": 2.35, "reaction_energy_with_the_by_product_in_the_gas_eV": 0.17}}]}}, "comparison": {"about": "These are calculated steps on ideal slabs, and no forecast of whether or where a film grows, even where the methods agree. A rule that we built on such steps called 22 of 50 published cases of selective deposition rightly (44%), where always saying “no selectivity” gets 25. What follows comes from the same states as the rates above. The precursor's uptake is how often an empty site gains it for at least a second. Where the bound molecule stays that long, every collision is assumed to count, less any that a calculated saddle before that state turns back. Otherwise it's the collisions times the chance of its likeliest reaction that leaves its central atom there. It has a range where a product can fall back or carry that atom off, or where the whole molecule, if it ignored its neighbours, would fill most sites but leaves within a second, as the further step that uses that state up takes a second or no time. Where r²SCAN+rVV10 has a by-product leave within that second, its calculated exit is the further step, and gives no range.", "log10_of_the_precursor's_uptake_on_bare Si_over_that_on_Si₂N₂O": {"r²SCAN+rVV10": ["12.4 to 16.3", "9.5 to 16.2"], "rev-vdW-DF2": ["12.6 to 16.4", "9.4 to 16.3", "6.8 to 15.4"], "optB88-vdW": ["14.0 to 16.0", "10.0 to 15.9", "7.4 to 15.2"], "HSE06-D3(BJ)": [15.5, "11.8 to 15.6", "9.0 to 15.6"]}, "at_500_C": "By r²SCAN+rVV10, on bare Si the precursor is taken up by reacting (PH₃ → PH₂* + H*), at about 10^3 s⁻¹, or at about 10^5 s⁻¹ if that product, which can fall back, is used up at once. On bare Si that reaction may have an easier way than the one that is given, so the rate may be too low. On Si₂N₂O the precursor is taken up by reacting (PH₃ → PH₂* + H*, with the H going to the face's N or O, opening one of the face's Si–N bonds), at under 10^-10 s⁻¹, or at about 10^-10 s⁻¹ if that product, which can fall back, is used up at once. Its calculated uptake is at least tenfold faster on bare Si by all 4 methods."}, "run_times": {"about": "Measured hours of all the calculations that this pair draws on, most of which other records share. A card is a GPU.", "programs": ["dft", "PET-MAD-S 1.6.0", "simple-dftd3 1.7"], "r²SCAN+rVV10": {"core_hours": 104.46}, "rev-vdW-DF2": {"core_hours": 6.5}, "optB88-vdW": {"core_hours": 7.45}, "HSE06-D3(BJ)": {"core_hours": 21.4}, "ωB97M-V": {"core_hours": 75.74}, "searches, and other runs": {"core_hours": 130.93, "card_hours": 0.13}}}